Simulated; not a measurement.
{"fragment": "CH3CH(CH3)N", "formula": "C3H7N", "face": "θ-CuAl₂(101)", "about": "Part of a network of reactions for the thermal atomic layer deposition of CuAl2 on itself. The slab was cut from the crystal at rev-vdW-DF2's lattice (a = 6.044, c = 4.870 Å), and is 6.3 Å thick, with its lowest 42% of atoms held and Al and Cu outermost. In rev-vdW-DF2 its surface energy is 20% above that of the lowest face that was tried, (001), at chemical potentials midway between those of the film's equilibria with its two neighbouring solids. In rev-vdW-DF2's tests of this slab with Cl, CO and an adatom, a finer k-mesh than the energies' moved an energy of adsorption by up to 0.03 eV (2.5%), a wider cell (where the site was the same) by 0.01 eV (1.1%), and more held layers by 0.11 eV (10.4%), where the percentages are of those energies' mean size. By rev-vdW-DF2's static energies this ending would take up more Al even at the film's Al-poor limit, so a lone fragment here binds to a face that would probably be partly covered. The film is taken to be this form of the crystal, though it may grow in another, or be amorphous.", "method": "Plane-wave PAW DFT. rev-vdW-DF2 made the structures and vibrations, from starts that learned potentials proposed, and r²SCAN+rVV10, optB88-vdW and RPBE are single points on those structures. optB88-vdW is close kin to rev-vdW-DF2, so their agreement shows little, and RPBE has no dispersion, so it binds large fragments too weakly. A star marks what is adsorbed. Each fragment is alone in its cell on a clean face, where a film that grows is crowded and rough. Energies are electronic, with no zero-point energy unless they say so. The slab is Al48Cu24, with its lowest 30 atoms held, in a cell of 1.41 nm² by 22.5 Å, with a dipole correction. Its k-mesh is 2×2 shifted for structures and 3×3 shifted for energies, which are extrapolated from a Gaussian smearing of 0.2 eV. Each energy had a search for lower electronic states. rev-vdW-DF2's also tested for a magnet, and the other methods have spin only where it found one. Free molecules and solids were relaxed in rev-vdW-DF2 too, in cells and meshes of their own, and each method has one cutoff for them and the slab. Atoms count as bonded within 1.22 times the sum of their covalent radii plus 0.1 Å, and hollows of different stacking aren't told apart. Wavenumbers are with the slab held still, so by the reduced mass the stretch of a bond to one of its atoms is too low, by up to about half where that atom is much the lighter.", "search": "The learned potential PET-MAD relaxed 112 starts, which were made by docking it at random sites. It then tried 64 changes to the lowest. Another learned potential relaxed 144 more starts. DFT relaxed 4 of the proposed structures.", "known_errors": ["Against 9 binding energies of H, O and small molecules on Ru, Rh and Ir, derived from measurements, the mean absolute error was 0.33 eV (29% of the mean size) in rev-vdW-DF2, 0.49 (43%) in r²SCAN+rVV10, 0.33 (29%) in optB88-vdW and 0.29 (25%) in RPBE. In rev-vdW-DF2, all of them were too strong. RPBE's error is mostly that of NH₃ and two alkanes, which it binds too weakly or not at all. In rev-vdW-DF2, 7 differences between them of over 0.2 eV (0.61 on average) were 25% off, and 100% had the right sign. So rev-vdW-DF2 missed our pass mark (0.2 eV and 25%, with differences under 50% off and 85% right in sign). Trends between faces are barely tested. No measured case had a halogen, a precursor or a large ligand, or was on Mo or a compound.", "A random 75 early fragments were searched again, about three times as hard and from another seed. In rev-vdW-DF2 that found a state over 0.1 eV lower (3% of a mean formation energy) in 6 of them, by at most 0.8 eV. The larger ones among them had had about 50 to 65 starts on PET-MAD, where later ones have 112."], "first_starts_that_became_something_else_on_PET-MAD": {"CH3C(CH3)N* + H*": 3, "CH3CHNCH3*": 2}, "formation_energy_eV": {"reaction": "3 CH4(g) + NH3(g) → CH3CH(CH3)N* + 4 H2(g)", "rev-vdW-DF2": 1.13, "r²SCAN+rVV10": 1.42, "optB88-vdW": 0.97, "RPBE": 2.39, "range": "1.42 eV, 96% of their mean size (0.45 eV without RPBE)", "signs": "agree"}, "in_rev-vdW-DF2": {"bonded": "N to 2 Al and 1 Cu", "bonds_to_the_slab_Å": {"N11–Al(s)": [1.88, 1.92], "N11–Cu(s)": [2.07]}, "own_bonds_Å": {"C1–C5": 1.53, "C5–C7": 1.53, "C5–N11": 1.48}, "bader_charge_e": -1.43, "bader_charges_e": {"C1": 0.02, "C5": 0.35, "C7": 0.02, "N11": -1.74}, "work_function_eV": {"clean": 4.6, "with_it": 4.32}, "d_band_centre_of_the_bonded_atoms_when_clean_eV": -3.3, "largest_move_of_a_slab_atom_Å": 0.59, "wavenumbers_cm-1": "48 72 76 200 225 247 271 392 435 506 595 828 900 921 956 1102 1109 1144 1295 1307 1344 1363 1423 1428 1439 1445 2866 2915 2920 2979 2986 3004 3009", "poses_and_their_eV_above_it_on_the_structures_mesh": [["N to 2 Al and 1 Cu", 0.0], ["N to 2 Al and 1 Cu", 0.05], ["N to 2 Al and 1 Cu", 0.08]], "structure_Å": "C1 0.00 0.00 3.01; H2 0.13 -0.11 4.10; H3 -0.84 0.69 2.83; H4 0.91 0.46 2.59; C5 -0.28 -1.35 2.35; H6 0.58 -2.03 2.55; C7 -1.54 -2.00 2.93; H8 -1.44 -2.15 4.02; H9 -2.42 -1.36 2.75; H10 -1.72 -2.98 2.46; N11 -0.40 -1.19 0.88; Al(s) 1.08 -1.04 -0.34; Cu(s) -0.78 -2.87 -0.26; Al(s) -1.72 -0.24 -0.04"}, "run_times": ["a search for a fragment's poses with the learned potential PET-MAD (83 atoms): 739 s on 16 vCPUs (Intel Xeon).", "relaxations with a learned potential, and not DFT (83 atoms): 21 s on one shared H100.", "rev-vdW-DF2 relaxation of a slab, 5 runs (72 to 83 atoms): 53 to 214 s each on 16 vCPUs (AMD EPYC, Intel Xeon).", "rev-vdW-DF2 single point on a slab, with a search for lower electronic states, 3 runs (72 to 83 atoms): 18 to 336 s each on 16 vCPUs (AMD EPYC, Intel Xeon).", "r²SCAN+rVV10 single point on a slab, with a search for lower electronic states, 2 runs (72 to 83 atoms): 119 to 152 s each on 16 vCPUs (AMD EPYC, Intel Xeon).", "optB88-vdW single point on a slab, with a search for lower electronic states, 2 runs (72 to 83 atoms): 28 to 58 s each on 16 vCPUs (AMD EPYC, Intel Xeon).", "RPBE single point on a slab, with a search for lower electronic states, 2 runs (72 to 83 atoms): 21 to 38 s each on 16 vCPUs (AMD EPYC).", "rev-vdW-DF2 force constants of an adsorbate by finite differences in the DFT code, 2 runs (83 atoms): 367 to 695 s each on 16 vCPUs (AMD EPYC, Intel Xeon)."]}